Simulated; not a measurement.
{"formula": "AgSnGeS4", "space_group": "Imma", "property": "electric field gradients and quadrupole couplings", "method": {"name": "r²SCAN", "program": "dft", "known_error": "In our tests on 74 crystals, 83 quadrupole couplings of various elements lay typically 10% from the measured ones, and within 25% four times in five, though small ones can be far off."}, "notes": ["The gradients are for atoms at rest. Vzz is the tensor's principal value of largest size. A coupling is the size of eQVzz/h, for the isotope's tabulated quadrupole moment Q (Stone, IAEA, INDC(NDS)-0833, 2021). A site's number counts its element's sites in the structure's order.", "Spin–orbit coupling is left out, which can move the gradients at and beside Sn. In our tests it moved some heavy elements' by next to nothing, and Bi's in Bi₂Se₃ by over half."], "caution": "Some of these results are doubtful; see the notes after them.", "values": {"sites": {"Ag": {"Vzz_1e21_V_per_m2": -1.34, "asymmetry": 0.63}, "Sn": {"Vzz_1e21_V_per_m2": -3.42, "asymmetry": 0.55}, "Ge": {"Vzz_1e21_V_per_m2": 1.67, "asymmetry": 0.71, "isotope": "73Ge", "quadrupole_coupling_size_MHz": 7.9, "highest_NQR_line_MHz": 1.26}, "S1": {"Vzz_1e21_V_per_m2": 3.58, "asymmetry": 0.05, "Vzz_axis": "at 86° to its shortest bond (to Ag)", "isotope": "33S", "quadrupole_coupling_size_MHz": 6.0, "highest_NQR_line_MHz": 3.0}, "S2": {"Vzz_1e21_V_per_m2": 3.69, "asymmetry": 0.88, "Vzz_axis": "along b", "isotope": "33S", "quadrupole_coupling_size_MHz": 6.19, "highest_NQR_line_MHz": 3.47}}}, "structure": {"cell": {"a": 7.407, "b": 7.668, "c": 10.689}, "sites": [["Ag", "4e", 0, 0.25, 0.6401], ["Sn", "4a", 0, 0, 0], ["Ge", "4c", 0.25, 0.25, 0.25], ["S", "8h", 0, 0.021, 0.2393], ["S", "8i", 0.2364, 0.25, 0.0081]], "relaxed_in": "r²SCAN", "starting_structure": "a calculated one from the Alexandria database"}, "ground_state": {"method": "r²SCAN", "program": "dft", "energy_above_hull_meV_per_atom": 101, "magnetic_order": "none"}, "notes_on_the_results": {"notes": ["By Löwdin's projections, S1's p orbital along the axis of Vzz holds 1.45 electrons, and the two across it 1.57 each on average; S2's p orbital along the axis of Vzz holds 1.47 electrons, and the two across it 1.58 each on average. These counts move charge from anions to cations, so they compare only between sites with like neighbours, and to about 0.03 electron. In our tests an imbalance of under 0.2 electron followed the gradient poorly.", "At Ag, Sn and Ge, a coarser mesh of k-points may change the gradient by up to a quarter, or by 0.04 × 10²¹ V/m² where it is small.", "Where the asymmetry is near 1, Vzz's sign and axis say little."]}, "run_times": {"this_property": ["r²SCAN single point with electric field gradients, 2 runs (14 atoms): 14 s (300 k-points) and 16 s (600 k-points) on 16 vCPUs (AMD EPYC).", "r²SCAN single point (14 atoms, 300 k-points): 16 s on 16 vCPUs (AMD EPYC).", "Together these used 12 vCPU-minutes."]}}